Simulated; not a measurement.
{"material": "amorphous Sc₀.₆Al₀.₄O₀.₉₁N₀.₃₉ on 4H-SiC", "family": "amorphous insulators on GaN and silicon carbide", "design": {"channel": "4H-SiC", "host": "Sc", "guest": "Al", "share": 0.4, "nitrogen": 0.3}, "what": "one periodic stack of amorphous Sc₀.₆Al₀.₄O₀.₉₁N₀.₃₉ and 4H-SiC(0001), with two interfaces", "formula": "Al19Sc29C120H24N22O51Si120", "method": "Quenched from the melt with the learned potential PET-MAD, and partly relaxed in r²SCAN with the channel's inner planes held. The barriers use this stack's line-up, HSE06 edges for the channel, and dielectric-dependent PBE0 edges for the vibrating glass. The channel is two mirrored halves, whose backs are capped with hydrogen and face each other across a gap.", "check_against_measurements": {"summary": "Barriers for holes were compared with 18 photoemission values from three groups, mostly of simple oxides on GaN. A change of insulator within one group's values was 0.63 eV off, against 1.03 eV for predicting no change, but among the metal oxides alone it was hardly better than predicting no change. Barriers for electrons failed the same check (1.6 eV off, no better than no change), and oxynitrides, the interface's own dipole and the other properties are unchecked.", "properties": {"barrier for holes": {"bar": "missed, with an error in a change of 0.63 eV, where 0.5 was allowed and predicting no change gives 1.03", "least_change_taken_as_resolved": "0.65 eV"}}, "failed": {"barrier for electrons": "an error in a change of 1.63 eV, against a bar of 0.50 and 1.60 for predicting no change"}}, "known_limit": "Against 12 measured cases on GaN and SiC, ten of this method's conduction edges were within about 0.8 eV, as often high as low. MgO's was about 3 eV too low, and that of an oxide of Al and Ti 1.5 eV too high. So a change in the barrier for electrons between insulators was no better than predicting none.", "caveats": ["By our own rule, a cell is partly crystallised if its cations' strongest Bragg peak is over half a perfect crystal's. Glassy ones have 0.15 to 0.4 of it, and some lie between.", "The hybrid's gaps of these glasses can miss those of real films by about 2 eV either way. Silica's is 9.9 eV against a measured 8.9 (Afanas'ev and Stesmans, 2000), and MgO's barriers on GaN are 2.3 eV for holes and 0.1 for electrons, against a measured 1.2 and 2.8 (Supardan and colleagues, 2019)."], "quench_ps": 13.8, "partly_crystallised": false, "strongest_bragg_peak_of_the_cations": 0.366, "barriers_ev": {"electrons": 0.728, "holes": 0.835}, "r2scan_gap_at_one_k_point_ev": 2.957, "largest_force_left_ev_angstrom": 0.029, "structure_from_learned_potential": {"lattice_angstrom": [[9.228, 5.328, 0.0], [-9.228, 5.328, 0.0], [0.0, 0.0, 45.06]], "sites_fractional": [["Si", 0.0028, 0.5042, 0.6095], ["Si", 0.1681, 0.8368, 0.6082], ["Si", 0.9987, 0.0, 0.6095], ["Si", 0.1644, 0.3339, 0.6075], ["Si", 0.334, 0.6679, 0.607], ["Si", 0.3313, 0.1687, 0.6091], ["Si", 0.4982, 0.5033, 0.6077], ["Si", 0.6649, 0.8364, 0.6077], ["Si", 0.5011, 0.0058, 0.6078], ["Si", 0.6678, 0.3391, 0.6102], ["Si", 0.8328, 0.6708, 0.6063], ["Si", 0.8308, 0.167, 0.6104], ["C", 0.1673, 0.6696, 0.5944], ["C", 0.3333, 0.0032, 0.5945], ["C", 0.1638, 0.1665, 0.5946], ["C", 0.3312, 0.5, 0.5934], ["C", 0.4999, 0.8372, 0.5941], ["C", 0.4996, 0.3359, 0.5949], ["C", 0.6649, 0.6694, 0.5941], ["C", 0.8336, 0.0024, 0.5952], ["C", 0.6686, 0.1716, 0.5949], ["C", 0.835, 0.5034, 0.5946], ["C", 0.0012, 0.8365, 0.5942], ["C", 0.9977, 0.3342, 0.5955], ["Si", 0.1663, 0.667, 0.5524], ["Si", 0.3334, 0.0007, 0.5524], ["Si", 0.166, 0.1664, 0.5525], ["Si", 0.3327, 0.4995, 0.5519], ["Si", 0.5001, 0.8343, 0.5522], ["Si", 0.5, 0.3335, 0.5528], ["Si", 0.6661, 0.6668, 0.552], ["Si", 0.8336, 0.0009, 0.5527], ["Si", 0.6674, 0.1679, 0.5528], ["Si", 0.8335, 0.5, 0.5526], ["Si", 0.0005, 0.8342, 0.5522], ["Si", 0.9991, 0.3332, 0.5528], ["C", 0.1667, 0.5, 0.5384], ["C", 0.3333, 0.8333, 0.5384], ["C", 0.1667, 1.0, 0.5384], ["C", 0.3333, 0.3333, 0.5384], ["C", 0.5, 0.6667, 0.5384], ["C", 0.5, 0.1667, 0.5384], ["C", 0.6667, 0.5, 0.5384], ["C", 0.8333, 0.8333, 0.5384], ["C", 0.6667, 1.0, 0.5384], ["C", 0.8333, 0.3333, 0.5384], ["C", 0.0, 0.6667, 0.5384], ["C", 0.0, 0.1667, 0.5384], ["Si", 0.1667, 0.5, 0.4964], ["Si", 0.3333, 0.8333, 0.4964], ["Si", 0.1667, 1.0, 0.4964], ["Si", 0.3333, 0.3333, 0.4964], ["Si", 0.5, 0.6667, 0.4964], ["Si", 0.5, 0.1667, 0.4964], ["Si", 0.6667, 0.5, 0.4964], ["Si", 0.8333, 0.8333, 0.4964], ["Si", 0.6667, 1.0, 0.4964], ["Si", 0.8333, 0.3333, 0.4964], ["Si", 0.0, 0.6667, 0.4964], ["Si", 0.0, 0.1667, 0.4964], ["C", 0.1667, 0.6667, 0.4824], ["C", 0.3333, 0.0, 0.4824], ["C", 0.1667, 0.1667, 0.4824], ["C", 0.3333, 0.5, 0.4824], ["C", 0.5, 0.8333, 0.4824], ["C", 0.5, 0.3333, 0.4824], ["C", 0.6667, 0.6667, 0.4824], ["C", 0.8333, 0.0, 0.4824], ["C", 0.6667, 0.1667, 0.4824], ["C", 0.8333, 0.5, 0.4824], ["C", 0.0, 0.8333, 0.4824], ["C", 0.0, 0.3333, 0.4824], ["Si", 0.1667, 0.6667, 0.4405], ["Si", 0.3333, 0.0, 0.4405], ["Si", 0.1667, 0.1667, 0.4405], ["Si", 0.3333, 0.5, 0.4405], ["Si", 0.5, 0.8333, 0.4405], ["Si", 0.5, 0.3333, 0.4405], ["Si", 0.6667, 0.6667, 0.4405], ["Si", 0.8333, 0.0, 0.4405], ["Si", 0.6667, 0.1667, 0.4405], ["Si", 0.8333, 0.5, 0.4405], ["Si", 0.0, 0.8333, 0.4405], ["Si", 0.0, 0.3333, 0.4405], ["C", 1.0, 0.5, 0.4267], ["C", 0.1667, 0.8333, 0.4267], ["C", 0.0, 0.0, 0.4267], ["C", 0.1667, 0.3333, 0.4267], ["C", 0.3333, 0.6667, 0.4267], ["C", 0.3333, 0.1667, 0.4267], ["C", 0.5, 0.5, 0.4267], ["C", 0.6667, 0.8333, 0.4267], ["C", 0.5, 1.0, 0.4267], ["C", 0.6667, 0.3333, 0.4267], ["C", 0.8333, 0.6667, 0.4267], ["C", 0.8333, 0.1667, 0.4267], ["Si", 1.0, 0.5, 0.3847], ["Si", 0.1667, 0.8333, 0.3847], ["Si", 0.0, 0.0, 0.3847], ["Si", 0.1667, 0.3333, 0.3847], ["Si", 0.3333, 0.6667, 0.3847], ["Si", 0.3333, 0.1667, 0.3847], ["Si", 0.5, 0.5, 0.3847], ["Si", 0.6667, 0.8333, 0.3847], ["Si", 0.5, 1.0, 0.3847], ["Si", 0.6667, 0.3333, 0.3847], ["Si", 0.8333, 0.6667, 0.3847], ["Si", 0.8333, 0.1667, 0.3847], ["C", 0.1667, 0.6667, 0.3707], ["C", 0.3333, 0.0, 0.3707], ["C", 0.1667, 0.1667, 0.3707], ["C", 0.3333, 0.5, 0.3707], ["C", 0.5, 0.8333, 0.3707], ["C", 0.5, 0.3333, 0.3707], ["C", 0.6667, 0.6667, 0.3707], ["C", 0.8333, 0.0, 0.3707], ["C", 0.6667, 0.1667, 0.3707], ["C", 0.8333, 0.5, 0.3707], ["C", 0.0, 0.8333, 0.3707], ["C", 0.0, 0.3333, 0.3707], ["H", 0.1667, 0.6667, 0.3469], ["H", 0.3333, 0.0, 0.3469], ["H", 0.1667, 0.1667, 0.3469], ["H", 0.3333, 0.5, 0.3469], ["H", 0.5, 0.8333, 0.3469], ["H", 0.5, 0.3333, 0.3469], ["H", 0.6667, 0.6667, 0.3469], ["H", 0.8333, 0.0, 0.3469], ["H", 0.6667, 0.1667, 0.3469], ["H", 0.8333, 0.5, 0.3469], ["H", 0.0, 0.8333, 0.3469], ["H", 0.0, 0.3333, 0.3469], ["Si", 0.9986, 0.5001, 0.0019], ["Si", 0.1692, 0.8334, 0.9994], ["Si", 0.0016, 0.0015, 0.9989], ["Si", 0.1702, 0.3325, 0.9993], ["Si", 0.3352, 0.6662, 0.0007], ["Si", 0.3364, 0.1634, 0.9997], ["Si", 0.4978, 0.4997, 0.9989], ["Si", 0.6692, 0.8356, 0.0011], ["Si", 0.4988, 0.9994, 0.0001], ["Si", 0.6669, 0.3357, 0.9999], ["Si", 0.8316, 0.6681, 1.0], ["Si", 0.8349, 0.1712, 0.9992], ["C", 0.167, 0.666, 0.0142], ["C", 0.3344, 0.9985, 0.0146], ["C", 0.1682, 0.1649, 0.0135], ["C", 0.3339, 0.4994, 0.0145], ["C", 0.5024, 0.8353, 0.0142], ["C", 0.5011, 0.3347, 0.0135], ["C", 0.6656, 0.6668, 0.0137], ["C", 0.8357, 0.0039, 0.013], ["C", 0.6669, 0.168, 0.0131], ["C", 0.8323, 0.5017, 0.014], ["C", 0.0001, 0.8339, 0.0131], ["C", 0.0016, 0.3335, 0.0137], ["Si", 0.1668, 0.6666, 0.056], ["Si", 0.3335, 0.9998, 0.056], ["Si", 0.167, 0.1662, 0.0555], ["Si", 0.3334, 0.4996, 0.0559], ["Si", 0.5003, 0.8337, 0.0561], ["Si", 0.5001, 0.3337, 0.0556], ["Si", 0.6661, 0.6663, 0.0558], ["Si", 0.8341, 0.0011, 0.0557], ["Si", 0.6665, 0.1669, 0.0557], ["Si", 0.8328, 0.5005, 0.0561], ["Si", 0.0002, 0.8338, 0.0555], ["Si", 0.0006, 0.3332, 0.0558], ["C", 0.1667, 0.5, 0.0697], ["C", 0.3333, 0.8333, 0.0697], ["C", 0.1667, 1.0, 0.0697], ["C", 0.3333, 0.3333, 0.0697], ["C", 0.5, 0.6667, 0.0697], ["C", 0.5, 0.1667, 0.0697], ["C", 0.6667, 0.5, 0.0697], ["C", 0.8333, 0.8333, 0.0697], ["C", 0.6667, 1.0, 0.0697], ["C", 0.8333, 0.3333, 0.0697], ["C", 0.0, 0.6667, 0.0697], ["C", 0.0, 0.1667, 0.0697], ["Si", 0.1667, 0.5, 0.1118], ["Si", 0.3333, 0.8333, 0.1118], ["Si", 0.1667, 1.0, 0.1118], ["Si", 0.3333, 0.3333, 0.1118], ["Si", 0.5, 0.6667, 0.1118], ["Si", 0.5, 0.1667, 0.1118], ["Si", 0.6667, 0.5, 0.1118], ["Si", 0.8333, 0.8333, 0.1118], ["Si", 0.6667, 1.0, 0.1118], ["Si", 0.8333, 0.3333, 0.1118], ["Si", 0.0, 0.6667, 0.1118], ["Si", 0.0, 0.1667, 0.1118], ["C", 0.1667, 0.6667, 0.1258], ["C", 0.3333, 0.0, 0.1258], ["C", 0.1667, 0.1667, 0.1258], ["C", 0.3333, 0.5, 0.1258], ["C", 0.5, 0.8333, 0.1258], ["C", 0.5, 0.3333, 0.1258], ["C", 0.6667, 0.6667, 0.1258], ["C", 0.8333, 0.0, 0.1258], ["C", 0.6667, 0.1667, 0.1258], ["C", 0.8333, 0.5, 0.1258], ["C", 0.0, 0.8333, 0.1258], ["C", 0.0, 0.3333, 0.1258], ["Si", 0.1667, 0.6667, 0.1676], ["Si", 0.3333, 0.0, 0.1676], ["Si", 0.1667, 0.1667, 0.1676], ["Si", 0.3333, 0.5, 0.1676], ["Si", 0.5, 0.8333, 0.1676], ["Si", 0.5, 0.3333, 0.1676], ["Si", 0.6667, 0.6667, 0.1676], ["Si", 0.8333, 0.0, 0.1676], ["Si", 0.6667, 0.1667, 0.1676], ["Si", 0.8333, 0.5, 0.1676], ["Si", 0.0, 0.8333, 0.1676], ["Si", 0.0, 0.3333, 0.1676], ["C", 1.0, 0.5, 0.1815], ["C", 0.1667, 0.8333, 0.1815], ["C", 0.0, 0.0, 0.1815], ["C", 0.1667, 0.3333, 0.1815], ["C", 0.3333, 0.6667, 0.1815], ["C", 0.3333, 0.1667, 0.1815], ["C", 0.5, 0.5, 0.1815], ["C", 0.6667, 0.8333, 0.1815], ["C", 0.5, 1.0, 0.1815], ["C", 0.6667, 0.3333, 0.1815], ["C", 0.8333, 0.6667, 0.1815], ["C", 0.8333, 0.1667, 0.1815], ["Si", 1.0, 0.5, 0.2235], ["Si", 0.1667, 0.8333, 0.2235], ["Si", 0.0, 0.0, 0.2235], ["Si", 0.1667, 0.3333, 0.2235], ["Si", 0.3333, 0.6667, 0.2235], ["Si", 0.3333, 0.1667, 0.2235], ["Si", 0.5, 0.5, 0.2235], ["Si", 0.6667, 0.8333, 0.2235], ["Si", 0.5, 1.0, 0.2235], ["Si", 0.6667, 0.3333, 0.2235], ["Si", 0.8333, 0.6667, 0.2235], ["Si", 0.8333, 0.1667, 0.2235], ["C", 0.1667, 0.6667, 0.2375], ["C", 0.3333, 0.0, 0.2375], ["C", 0.1667, 0.1667, 0.2375], ["C", 0.3333, 0.5, 0.2375], ["C", 0.5, 0.8333, 0.2375], ["C", 0.5, 0.3333, 0.2375], ["C", 0.6667, 0.6667, 0.2375], ["C", 0.8333, 0.0, 0.2375], ["C", 0.6667, 0.1667, 0.2375], ["C", 0.8333, 0.5, 0.2375], ["C", 0.0, 0.8333, 0.2375], ["C", 0.0, 0.3333, 0.2375], ["H", 0.1667, 0.6667, 0.2613], ["H", 0.3333, 0.0, 0.2613], ["H", 0.1667, 0.1667, 0.2613], ["H", 0.3333, 0.5, 0.2613], ["H", 0.5, 0.8333, 0.2613], ["H", 0.5, 0.3333, 0.2613], ["H", 0.6667, 0.6667, 0.2613], ["H", 0.8333, 0.0, 0.2613], ["H", 0.6667, 0.1667, 0.2613], ["H", 0.8333, 0.5, 0.2613], ["H", 0.0, 0.8333, 0.2613], ["H", 0.0, 0.3333, 0.2613], ["O", 0.8429, 0.4923, 0.9149], ["O", 0.3567, 0.4028, 0.6952], ["O", 0.5837, 0.3867, 0.7343], ["Sc", 0.3776, 0.2134, 0.7444], ["Al", 0.8211, 0.3323, 0.9369], ["Sc", 0.6591, 0.5033, 0.932], ["N", 0.4137, 0.0012, 0.758], ["N", 0.0714, 0.4435, 0.8465], ["Sc", 0.1967, 0.0871, 0.8262], ["N", 0.0043, 0.5107, 0.6482], ["N", 0.213, 0.2805, 0.8427], ["O", 0.5467, 0.396, 0.8484], ["Al", 0.049, 0.7166, 0.8303], ["Al", 0.5063, 0.7026, 0.8017], ["N", 0.8011, 0.0313, 0.759], ["N", 0.3453, 0.6725, 0.9629], ["O", 0.5112, 0.022, 0.6443], ["Sc", 0.6108, 0.0797, 0.7743], ["Sc", 0.3015, 0.9103, 0.8713], ["N", 0.3467, 0.1623, 0.9621], ["O", 0.0679, 0.8655, 0.7558], ["Sc", 0.1599, 0.4983, 0.9435], ["O", 0.4868, 0.3188, 0.9166], ["N", 0.3441, 0.1974, 0.7928], ["Al", 0.3311, 0.3398, 0.6594], ["O", 0.2347, 0.5529, 0.6963], ["O", 0.9851, 0.4922, 0.9648], ["Al", 0.3364, 0.3156, 0.9445], ["Al", 0.5185, 0.2857, 0.8136], ["Al", 0.6704, 0.564, 0.8297], ["O", 0.7789, 0.2964, 0.7636], ["O", 0.9936, 0.983, 0.6465], ["N", 0.6339, 0.7182, 0.7704], ["Sc", 0.6689, 0.0082, 0.9323], ["N", 0.177, 0.3304, 0.9614], ["O", 0.8336, 0.182, 0.9621], ["Sc", 0.1961, 0.6861, 0.6717], ["Sc", 0.5113, 0.1853, 0.669], ["Al", 0.8345, 0.8508, 0.9319], ["N", 0.6372, 0.463, 0.7944], ["O", 0.3225, 0.1009, 0.8637], ["O", 0.428, 0.8249, 0.6883], ["Sc", 0.9954, 0.2216, 0.8288], ["Sc", 0.783, 0.9185, 0.8052], ["Al", 0.4925, 0.1586, 0.9363], ["N", 0.9991, 0.0327, 0.8053], ["N", 0.1763, 0.8321, 0.9619], ["N", 0.324, 0.1725, 0.6474], ["O", 0.197, 0.8957, 0.8236], ["Sc", 0.1747, 0.0003, 0.9352], ["N", 0.6758, 0.3565, 0.6483], ["O", 0.3894, 0.4495, 0.7553], ["O", 0.2059, 0.2021, 0.9141], ["Sc", 0.0002, 0.6786, 0.9377], ["Sc", 0.9976, 0.3304, 0.6709], ["O", 0.4909, 0.8068, 0.9188], ["O", 0.9721, 0.8791, 0.7027], ["Sc", 0.5496, 0.7449, 0.8804], ["O", 0.7816, 0.0669, 0.8347], ["O", 0.6753, 0.3404, 0.9627], ["O", 0.5555, 0.8935, 0.8029], ["O", 0.485, 0.8985, 0.8623], ["Sc", 0.1575, 0.9813, 0.6746], ["Sc", 0.0203, 0.5182, 0.8836], ["O", 0.1681, 0.3313, 0.6449], ["Al", 0.1342, 0.5131, 0.8057], ["Sc", 0.8532, 0.5062, 0.7873], ["Sc", 0.0059, 0.1739, 0.9291], ["Al", 0.6886, 0.851, 0.7404], ["O", 0.6631, 0.8368, 0.6443], ["O", 0.6577, 0.6878, 0.9161], ["O", 0.4792, 0.5043, 0.6443], ["O", 0.6586, 0.1836, 0.9195], ["O", 0.3362, 0.6639, 0.6429], ["O", 0.9861, 0.3514, 0.9158], ["Sc", 0.0153, 0.02, 0.7596], ["Sc", 0.4466, 0.641, 0.6796], ["O", 0.1751, 0.1972, 0.7436], ["Sc", 0.8165, 0.8178, 0.6722], ["O", 0.8241, 0.6666, 0.9628], ["O", 0.1721, 0.842, 0.6451], ["O", 0.495, 0.9969, 0.963], ["Al", 0.5144, 0.682, 0.9454], ["N", 0.4932, 0.5022, 0.9601], ["N", 0.0814, 0.643, 0.7957], ["O", 0.8735, 0.5873, 0.7482], ["O", 0.1053, 0.7211, 0.867], ["O", 0.6727, 0.8343, 0.9638], ["O", 0.8593, 0.6314, 0.8302], ["O", 0.3857, 0.543, 0.8793], ["O", 0.3488, 0.9789, 0.916], ["Al", 0.8411, 0.5215, 0.6586], ["O", 0.5816, 0.1552, 0.8166], ["O", 0.8292, 0.6706, 0.6433], ["N", 0.3282, 0.5601, 0.8118], ["O", 0.6033, 0.1181, 0.7012], ["O", 0.1719, 0.6596, 0.9167], ["Al", 0.9896, 0.7379, 0.7228], ["O", 0.1656, 0.7967, 0.7057], ["Sc", 0.2652, 0.3463, 0.7903], ["Al", 0.3297, 0.8196, 0.9401], ["Al", 0.2616, 0.4714, 0.8491], ["Sc", 0.2122, 0.3969, 0.7246], ["O", 0.6321, 0.7137, 0.8338], ["Al", 0.5973, 0.0152, 0.8346], ["Sc", 0.2197, 0.8616, 0.7802], ["O", 0.8717, 0.5773, 0.6956], ["O", 0.8309, 0.1599, 0.6475], ["Sc", 0.3654, 0.2948, 0.8767], ["O", 0.3347, 0.0986, 0.7029], ["O", 0.9845, 0.835, 0.9176], ["O", 0.9937, 0.9983, 0.9617], ["Al", 0.5808, 0.5217, 0.7606], ["Al", 0.9161, 0.2445, 0.7542], ["N", 0.6617, 0.8087, 0.7015], ["Sc", 0.6333, 0.9772, 0.6754], ["Sc", 0.7728, 0.3989, 0.7236], ["N", 0.8281, 0.9984, 0.9127], ["N", 0.9744, 0.3127, 0.7158], ["Sc", 0.3847, 0.9474, 0.7153], ["N", 0.0558, 0.3339, 0.7852]]}, "structure_after_r2scan": {"lattice_angstrom": [[9.228, 5.328, 0.0], [-9.228, 5.328, 0.0], [0.0, 0.0, 45.06]], "sites_fractional": [["Si", 0.0025, 0.5018, 0.6093], ["Si", 0.1677, 0.8342, 0.6081], ["Si", 0.9986, 0.9983, 0.6093], ["Si", 0.1637, 0.3319, 0.6071], ["Si", 0.3337, 0.6676, 0.606], ["Si", 0.3304, 0.1658, 0.6089], ["Si", 0.4952, 0.4992, 0.6088], ["Si", 0.663, 0.8334, 0.6077], ["Si", 0.5012, 0.0046, 0.6077], ["Si", 0.6674, 0.337, 0.6101], ["Si", 0.8321, 0.6685, 0.6067], ["Si", 0.8301, 0.1644, 0.6098], ["C", 0.1663, 0.6676, 0.594], ["C", 0.3328, 0.0009, 0.5944], ["C", 0.1635, 0.165, 0.5944], ["C", 0.331, 0.4986, 0.5935], ["C", 0.5001, 0.8366, 0.5937], ["C", 0.4988, 0.3341, 0.5951], ["C", 0.663, 0.6659, 0.5947], ["C", 0.8325, 0.9996, 0.5952], ["C", 0.6684, 0.1702, 0.5946], ["C", 0.8346, 0.502, 0.5946], ["C", 0.0003, 0.8344, 0.5943], ["C", 0.9972, 0.332, 0.5952], ["Si", 0.166, 0.6667, 0.5522], ["Si", 0.3333, 0.0003, 0.5524], ["Si", 0.1659, 0.1659, 0.5525], ["Si", 0.333, 0.4992, 0.552], ["Si", 0.5003, 0.8344, 0.5521], ["Si", 0.4999, 0.3334, 0.5529], ["Si", 0.6654, 0.6659, 0.5524], ["Si", 0.8334, 0.0002, 0.5528], ["Si", 0.6674, 0.1677, 0.5527], ["Si", 0.8336, 0.4999, 0.5526], ["Si", 0.0004, 0.8337, 0.5523], ["Si", 0.999, 0.3328, 0.5527], ["C", 0.1667, 0.5, 0.5384], ["C", 0.3333, 0.8333, 0.5384], ["C", 0.1667, 1.0, 0.5384], ["C", 0.3333, 0.3333, 0.5384], ["C", 0.5, 0.6667, 0.5384], ["C", 0.5, 0.1667, 0.5384], ["C", 0.6667, 0.5, 0.5384], ["C", 0.8333, 0.8333, 0.5384], ["C", 0.6667, 1.0, 0.5384], ["C", 0.8333, 0.3333, 0.5384], ["C", 0.0, 0.6667, 0.5384], ["C", 0.0, 0.1667, 0.5384], ["Si", 0.1667, 0.5, 0.4964], ["Si", 0.3333, 0.8333, 0.4964], ["Si", 0.1667, 1.0, 0.4964], ["Si", 0.3333, 0.3333, 0.4964], ["Si", 0.5, 0.6667, 0.4964], ["Si", 0.5, 0.1667, 0.4964], ["Si", 0.6667, 0.5, 0.4964], ["Si", 0.8333, 0.8333, 0.4964], ["Si", 0.6667, 1.0, 0.4964], ["Si", 0.8333, 0.3333, 0.4964], ["Si", 0.0, 0.6667, 0.4964], ["Si", 0.0, 0.1667, 0.4964], ["C", 0.1667, 0.6667, 0.4824], ["C", 0.3333, 0.0, 0.4824], ["C", 0.1667, 0.1667, 0.4824], ["C", 0.3333, 0.5, 0.4824], ["C", 0.5, 0.8333, 0.4824], ["C", 0.5, 0.3333, 0.4824], ["C", 0.6667, 0.6667, 0.4824], ["C", 0.8333, 0.0, 0.4824], ["C", 0.6667, 0.1667, 0.4824], ["C", 0.8333, 0.5, 0.4824], ["C", 0.0, 0.8333, 0.4824], ["C", 0.0, 0.3333, 0.4824], ["Si", 0.1667, 0.6667, 0.4405], ["Si", 0.3333, 0.0, 0.4405], ["Si", 0.1667, 0.1667, 0.4405], ["Si", 0.3333, 0.5, 0.4405], ["Si", 0.5, 0.8333, 0.4405], ["Si", 0.5, 0.3333, 0.4405], ["Si", 0.6667, 0.6667, 0.4405], ["Si", 0.8333, 0.0, 0.4405], ["Si", 0.6667, 0.1667, 0.4405], ["Si", 0.8333, 0.5, 0.4405], ["Si", 0.0, 0.8333, 0.4405], ["Si", 0.0, 0.3333, 0.4405], ["C", 1.0, 0.5, 0.4267], ["C", 0.1667, 0.8333, 0.4267], ["C", 0.0, 0.0, 0.4267], ["C", 0.1667, 0.3333, 0.4267], ["C", 0.3333, 0.6667, 0.4267], ["C", 0.3333, 0.1667, 0.4267], ["C", 0.5, 0.5, 0.4267], ["C", 0.6667, 0.8333, 0.4267], ["C", 0.5, 1.0, 0.4267], ["C", 0.6667, 0.3333, 0.4267], ["C", 0.8333, 0.6667, 0.4267], ["C", 0.8333, 0.1667, 0.4267], ["Si", 1.0, 0.5, 0.3847], ["Si", 0.1667, 0.8333, 0.3847], ["Si", 0.0, 0.0, 0.3847], ["Si", 0.1667, 0.3333, 0.3847], ["Si", 0.3333, 0.6667, 0.3847], ["Si", 0.3333, 0.1667, 0.3847], ["Si", 0.5, 0.5, 0.3847], ["Si", 0.6667, 0.8333, 0.3847], ["Si", 0.5, 1.0, 0.3847], ["Si", 0.6667, 0.3333, 0.3847], ["Si", 0.8333, 0.6667, 0.3847], ["Si", 0.8333, 0.1667, 0.3847], ["C", 0.1667, 0.6667, 0.3707], ["C", 0.3333, 0.0, 0.3707], ["C", 0.1667, 0.1667, 0.3707], ["C", 0.3333, 0.5, 0.3707], ["C", 0.5, 0.8333, 0.3707], ["C", 0.5, 0.3333, 0.3707], ["C", 0.6667, 0.6667, 0.3707], ["C", 0.8333, 0.0, 0.3707], ["C", 0.6667, 0.1667, 0.3707], ["C", 0.8333, 0.5, 0.3707], ["C", 0.0, 0.8333, 0.3707], ["C", 0.0, 0.3333, 0.3707], ["H", 0.1667, 0.6667, 0.3469], ["H", 0.3333, 0.0, 0.3469], ["H", 0.1667, 0.1667, 0.3469], ["H", 0.3333, 0.5, 0.3469], ["H", 0.5, 0.8333, 0.3469], ["H", 0.5, 0.3333, 0.3469], ["H", 0.6667, 0.6667, 0.3469], ["H", 0.8333, 0.0, 0.3469], ["H", 0.6667, 0.1667, 0.3469], ["H", 0.8333, 0.5, 0.3469], ["H", 0.0, 0.8333, 0.3469], ["H", 0.0, 0.3333, 0.3469], ["Si", 0.9978, 0.4981, 0.0018], ["Si", 0.1686, 0.8314, 0.9992], ["Si", 0.0013, 0.9995, 0.9989], ["Si", 0.17, 0.3306, 0.9993], ["Si", 0.335, 0.6646, 0.0006], ["Si", 0.3361, 0.1616, 0.9996], ["Si", 0.4972, 0.4977, 0.9987], ["Si", 0.6687, 0.8338, 0.001], ["Si", 0.4984, 0.9975, 0.0001], ["Si", 0.6666, 0.3338, 0.9999], ["Si", 0.8315, 0.6668, 0.9998], ["Si", 0.8343, 0.169, 0.9993], ["C", 0.1664, 0.6643, 0.0141], ["C", 0.334, 0.9967, 0.0145], ["C", 0.168, 0.1633, 0.0134], ["C", 0.3337, 0.4979, 0.0145], ["C", 0.5022, 0.8338, 0.0142], ["C", 0.5008, 0.333, 0.0135], ["C", 0.6656, 0.6654, 0.0136], ["C", 0.8353, 0.002, 0.0129], ["C", 0.6666, 0.1663, 0.0131], ["C", 0.832, 0.5004, 0.0139], ["C", 0.9998, 0.8324, 0.013], ["C", 0.001, 0.332, 0.0136], ["Si", 0.1667, 0.6663, 0.0559], ["Si", 0.3333, 0.9993, 0.0559], ["Si", 0.1669, 0.1658, 0.0554], ["Si", 0.3334, 0.4993, 0.0558], ["Si", 0.5002, 0.8334, 0.056], ["Si", 0.5, 0.3334, 0.0555], ["Si", 0.666, 0.6659, 0.0557], ["Si", 0.8339, 0.0007, 0.0555], ["Si", 0.6663, 0.1665, 0.0556], ["Si", 0.8328, 0.5003, 0.056], ["Si", 0.0002, 0.8334, 0.0553], ["Si", 0.0005, 0.3329, 0.0557], ["C", 0.1667, 0.5, 0.0697], ["C", 0.3333, 0.8333, 0.0697], ["C", 0.1667, 1.0, 0.0697], ["C", 0.3333, 0.3333, 0.0697], ["C", 0.5, 0.6667, 0.0697], ["C", 0.5, 0.1667, 0.0697], ["C", 0.6667, 0.5, 0.0697], ["C", 0.8333, 0.8333, 0.0697], ["C", 0.6667, 1.0, 0.0697], ["C", 0.8333, 0.3333, 0.0697], ["C", 0.0, 0.6667, 0.0697], ["C", 0.0, 0.1667, 0.0697], ["Si", 0.1667, 0.5, 0.1118], ["Si", 0.3333, 0.8333, 0.1118], ["Si", 0.1667, 1.0, 0.1118], ["Si", 0.3333, 0.3333, 0.1118], ["Si", 0.5, 0.6667, 0.1118], ["Si", 0.5, 0.1667, 0.1118], ["Si", 0.6667, 0.5, 0.1118], ["Si", 0.8333, 0.8333, 0.1118], ["Si", 0.6667, 1.0, 0.1118], ["Si", 0.8333, 0.3333, 0.1118], ["Si", 0.0, 0.6667, 0.1118], ["Si", 0.0, 0.1667, 0.1118], ["C", 0.1667, 0.6667, 0.1258], ["C", 0.3333, 0.0, 0.1258], ["C", 0.1667, 0.1667, 0.1258], ["C", 0.3333, 0.5, 0.1258], ["C", 0.5, 0.8333, 0.1258], ["C", 0.5, 0.3333, 0.1258], ["C", 0.6667, 0.6667, 0.1258], ["C", 0.8333, 0.0, 0.1258], ["C", 0.6667, 0.1667, 0.1258], ["C", 0.8333, 0.5, 0.1258], ["C", 0.0, 0.8333, 0.1258], ["C", 0.0, 0.3333, 0.1258], ["Si", 0.1667, 0.6667, 0.1676], ["Si", 0.3333, 0.0, 0.1676], ["Si", 0.1667, 0.1667, 0.1676], ["Si", 0.3333, 0.5, 0.1676], ["Si", 0.5, 0.8333, 0.1676], ["Si", 0.5, 0.3333, 0.1676], ["Si", 0.6667, 0.6667, 0.1676], ["Si", 0.8333, 0.0, 0.1676], ["Si", 0.6667, 0.1667, 0.1676], ["Si", 0.8333, 0.5, 0.1676], ["Si", 0.0, 0.8333, 0.1676], ["Si", 0.0, 0.3333, 0.1676], ["C", 1.0, 0.5, 0.1815], ["C", 0.1667, 0.8333, 0.1815], ["C", 0.0, 0.0, 0.1815], ["C", 0.1667, 0.3333, 0.1815], ["C", 0.3333, 0.6667, 0.1815], ["C", 0.3333, 0.1667, 0.1815], ["C", 0.5, 0.5, 0.1815], ["C", 0.6667, 0.8333, 0.1815], ["C", 0.5, 1.0, 0.1815], ["C", 0.6667, 0.3333, 0.1815], ["C", 0.8333, 0.6667, 0.1815], ["C", 0.8333, 0.1667, 0.1815], ["Si", 1.0, 0.5, 0.2235], ["Si", 0.1667, 0.8333, 0.2235], ["Si", 0.0, 0.0, 0.2235], ["Si", 0.1667, 0.3333, 0.2235], ["Si", 0.3333, 0.6667, 0.2235], ["Si", 0.3333, 0.1667, 0.2235], ["Si", 0.5, 0.5, 0.2235], ["Si", 0.6667, 0.8333, 0.2235], ["Si", 0.5, 1.0, 0.2235], ["Si", 0.6667, 0.3333, 0.2235], ["Si", 0.8333, 0.6667, 0.2235], ["Si", 0.8333, 0.1667, 0.2235], ["C", 0.1667, 0.6667, 0.2375], ["C", 0.3333, 0.0, 0.2375], ["C", 0.1667, 0.1667, 0.2375], ["C", 0.3333, 0.5, 0.2375], ["C", 0.5, 0.8333, 0.2375], ["C", 0.5, 0.3333, 0.2375], ["C", 0.6667, 0.6667, 0.2375], ["C", 0.8333, 0.0, 0.2375], ["C", 0.6667, 0.1667, 0.2375], ["C", 0.8333, 0.5, 0.2375], ["C", 0.0, 0.8333, 0.2375], ["C", 0.0, 0.3333, 0.2375], ["H", 0.1667, 0.6667, 0.2613], ["H", 0.3333, 0.0, 0.2613], ["H", 0.1667, 0.1667, 0.2613], ["H", 0.3333, 0.5, 0.2613], ["H", 0.5, 0.8333, 0.2613], ["H", 0.5, 0.3333, 0.2613], ["H", 0.6667, 0.6667, 0.2613], ["H", 0.8333, 0.0, 0.2613], ["H", 0.6667, 0.1667, 0.2613], ["H", 0.8333, 0.5, 0.2613], ["H", 0.0, 0.8333, 0.2613], ["H", 0.0, 0.3333, 0.2613], ["O", 0.8416, 0.4871, 0.9151], ["O", 0.307, 0.3253, 0.6985], ["O", 0.5848, 0.3906, 0.7313], ["Sc", 0.3647, 0.2382, 0.7358], ["Al", 0.8209, 0.3284, 0.9372], ["Sc", 0.6581, 0.4976, 0.9321], ["N", 0.4175, 0.9323, 0.7587], ["N", 0.0762, 0.4363, 0.8467], ["Sc", 0.1997, 0.0768, 0.8253], ["N", 0.0043, 0.5059, 0.6479], ["N", 0.2165, 0.2725, 0.8413], ["O", 0.5432, 0.3796, 0.8466], ["Al", 0.0476, 0.7059, 0.8305], ["Al", 0.5083, 0.6931, 0.8015], ["N", 0.8033, 0.024, 0.7597], ["N", 0.3449, 0.6698, 0.9628], ["O", 0.5143, 0.0247, 0.644], ["Sc", 0.6115, 0.0605, 0.7746], ["Sc", 0.2998, 0.8998, 0.8711], ["N", 0.3466, 0.1592, 0.9618], ["O", 0.0731, 0.8581, 0.7548], ["Sc", 0.159, 0.4949, 0.9437], ["O", 0.4865, 0.3139, 0.9163], ["N", 0.3422, 0.1832, 0.7903], ["Al", 0.3192, 0.3281, 0.6606], ["O", 0.2565, 0.5464, 0.6934], ["O", 0.9844, 0.4893, 0.9646], ["Al", 0.3357, 0.3119, 0.9442], ["Al", 0.5172, 0.273, 0.8113], ["Al", 0.6692, 0.5488, 0.829], ["O", 0.7754, 0.2844, 0.7626], ["O", 0.9948, 0.9823, 0.6462], ["N", 0.634, 0.7101, 0.7696], ["Sc", 0.6678, 0.0031, 0.9322], ["N", 0.1771, 0.327, 0.9613], ["O", 0.8331, 0.1787, 0.962], ["Sc", 0.1969, 0.6789, 0.6713], ["Sc", 0.5106, 0.1829, 0.669], ["Al", 0.8338, 0.8443, 0.9317], ["N", 0.6374, 0.4524, 0.793], ["O", 0.3179, 0.0894, 0.8639], ["O", 0.4324, 0.8303, 0.6859], ["Sc", 0.9975, 0.2162, 0.8292], ["Sc", 0.7845, 0.9084, 0.8071], ["Al", 0.4925, 0.154, 0.9365], ["N", 0.001, 0.0241, 0.8058], ["N", 0.1751, 0.8283, 0.9615], ["N", 0.323, 0.1672, 0.647], ["O", 0.1981, 0.8842, 0.824], ["Sc", 0.1745, 0.9969, 0.9347], ["N", 0.6761, 0.3531, 0.6482], ["O", 0.389, 0.442, 0.7538], ["O", 0.2051, 0.1984, 0.9139], ["Sc", 0.9994, 0.6746, 0.9371], ["Sc", 0.9975, 0.326, 0.6703], ["O", 0.4902, 0.8006, 0.9184], ["O", 0.9771, 0.8695, 0.7016], ["Sc", 0.5491, 0.7375, 0.8801], ["O", 0.7859, 0.0614, 0.836], ["O", 0.6746, 0.3373, 0.9627], ["O", 0.5672, 0.8848, 0.8048], ["O", 0.4856, 0.8905, 0.8624], ["Sc", 0.1606, 0.9771, 0.674], ["Sc", 0.0206, 0.5098, 0.8834], ["O", 0.1644, 0.3268, 0.6444], ["Al", 0.1355, 0.5056, 0.8059], ["Sc", 0.8539, 0.4923, 0.7871], ["Sc", 0.0053, 0.1694, 0.9298], ["Al", 0.6867, 0.8469, 0.7407], ["O", 0.6571, 0.8299, 0.6445], ["O", 0.6582, 0.6832, 0.9159], ["O", 0.4698, 0.4946, 0.6461], ["O", 0.659, 0.1802, 0.9196], ["O", 0.3373, 0.6677, 0.6417], ["O", 0.9857, 0.3468, 0.9161], ["Sc", 0.0139, 0.0082, 0.7606], ["Sc", 0.4665, 0.6664, 0.6761], ["O", 0.1587, 0.1986, 0.7468], ["Sc", 0.8231, 0.8203, 0.672], ["O", 0.8249, 0.6653, 0.9625], ["O", 0.1717, 0.8358, 0.645], ["O", 0.4942, 0.9935, 0.9628], ["Al", 0.5139, 0.6782, 0.9453], ["N", 0.4922, 0.4985, 0.9599], ["N", 0.0801, 0.6332, 0.796], ["O", 0.8789, 0.5777, 0.7482], ["O", 0.1019, 0.7113, 0.8673], ["O", 0.6709, 0.8305, 0.9637], ["O", 0.8575, 0.6136, 0.8302], ["O", 0.387, 0.5356, 0.8789], ["O", 0.3487, 0.9733, 0.9159], ["Al", 0.8413, 0.5174, 0.6589], ["O", 0.5808, 0.1431, 0.816], ["O", 0.8296, 0.6674, 0.6436], ["N", 0.329, 0.5503, 0.8108], ["O", 0.6078, 0.1222, 0.7014], ["O", 0.1722, 0.6548, 0.9166], ["Al", 0.993, 0.7283, 0.7227], ["O", 0.168, 0.7818, 0.706], ["Sc", 0.2604, 0.331, 0.7894], ["Al", 0.3294, 0.8162, 0.9402], ["Al", 0.2658, 0.4636, 0.8484], ["Sc", 0.2028, 0.3981, 0.7252], ["O", 0.6331, 0.6995, 0.8335], ["Al", 0.6011, 0.0087, 0.8352], ["Sc", 0.2211, 0.8474, 0.7803], ["O", 0.8742, 0.5696, 0.6957], ["O", 0.8303, 0.1568, 0.6471], ["Sc", 0.3658, 0.2843, 0.876], ["O", 0.334, 0.0866, 0.7033], ["O", 0.9848, 0.8318, 0.917], ["O", 0.9951, 0.9953, 0.9616], ["Al", 0.5828, 0.5164, 0.7601], ["Al", 0.9154, 0.2353, 0.7545], ["N", 0.6696, 0.8189, 0.7009], ["Sc", 0.6441, 0.9891, 0.6753], ["Sc", 0.7723, 0.3902, 0.7235], ["N", 0.8283, 0.994, 0.9129], ["N", 0.9743, 0.312, 0.7155], ["Sc", 0.3855, 0.9357, 0.7161], ["N", 0.051, 0.3281, 0.7856]]}, "definitions": "The barrier for holes is the channel's valence edge less the insulator's, and that for electrons is the insulator's conduction edge less the channel's. By our own rule, the glass's valence edge passes over one filled level for every 20 anions, which in oxides usually puts it 0.2 to 0.7 eV under the highest, and with nitrogen can put it further. Its conduction edge passes over up to as many empty levels that are spread over fewer than ten atoms.", "run_times": ["r²SCAN and HSE06 on the channel's crystal (8 atoms): 8 s on 16 vCPUs (Intel Xeon).", "melt, quench and vibrations of the glass with PET-MAD, 6 runs (115 atoms): 2,372 to 2,706 s each on 4 vCPUs (AMD EPYC).", "r²SCAN relaxation of the glass in the DFT code, 6 runs (115 atoms): 135 to 546 s each on 16 vCPUs (AMD EPYC, Intel Xeon).", "levels of the glass in the DFT code, once with HSE06 and twice with dielectric-dependent PBE0, 6 runs (115 atoms): 209 to 285 s each on 16 vCPUs (AMD EPYC).", "melt and quench of the insulator on the channel with PET-MAD, 10 runs (289 atoms): 1,029 to 3,092 s each on 16 vCPUs (AMD EPYC, Intel Xeon).", "r²SCAN relaxation of the stack in the DFT code, 10 runs (385 atoms): 173 to 408 s each on 16 vCPUs (AMD EPYC, Intel Xeon)."]}